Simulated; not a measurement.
{"material": "amorphous SiO₂/largely crystalline HfO₂ with an oxide layer of 75% Pb and 25% Sc", "family": "dipole layers between amorphous silica and largely crystalline hafnia", "design": {"dopant": "Sc", "codopant": "Pb", "share": 75}, "added_cations_1e14_per_cm2": {"Pb": 5.44, "Sc": 1.81}, "method": "Learned potentials made this structure. NEP89 quenched the two films, and PET-MAD relaxed them, and then, with every mass set to 25 u, melted the middle of the stack at 5000 K, held it at 3200 K for 4.5 ps, cooled it to 1400 K in 9 ps and then to 100 K, and relaxed it. r²SCAN at 500 eV (PAW, Γ point, dipole correction) then relaxed it for up to 12 steps, towards 0.12 eV/Å. Atoms tagged 0 stayed where the potentials put them, and those tagged 2 moved as one body. The undoped stacks' and crystalline oxides' values were calculated beforehand in the DFT code, with the same PAW files. A threshold shift is the vacuum step of a blank, which is the same stack with a layer of HfO₂, less this stack's.", "check_against_measurements": "This method missed its check: for six elements, differences between mean shifts were 0.32 V off, where 0.25 was allowed and predicting no change gives 0.44. That supports a large change's direction, and not its size. The other quantities are unchecked. No measured shift was compared for Pb. Measured with Sc alone, in other stacks: −0.05 V for a whole film of its oxide, with fixed charge taken out (Adachi et al., ECS Transactions 11(4), 157, 2007).", "limits": "There is no silicon channel, gate metal or fixed charge, and the layer was put at the interface by hand. The potentials have no explicit long-range electrostatics. PET-MAD's energies favour large dipoles more than r²SCAN's do, so it probably exaggerates differences between layers. The slab's free faces can set its gap. The melt's height is fixed by an assumed volume for each oxide, which the added thickness mostly repeats.", "note": "This is one small glass. Its step scatters from glass to glass by 0.6 to 1.2 V, depending on the layer, so only the mean of many is a prediction. A state's shares are as the DFT code divides it among the atoms, and another division would give other shares.", "zero_of_the_shifts": "The blank only adds HfO₂ to HfO₂, which should shift nothing, yet its vacuum step lies 0.26 ± 0.05 V from that of the stack with no layer, for an unknown cause. So the zero of these shifts is unsure by about that much, and those from the blank were mostly more negative than the measured ones.", "threshold_shift_of_all_cells_V": {"mean": -0.781, "standard_error": 0.069, "cells": 127, "mean_from_the_stack_with_no_layer": -0.507}, "r2SCAN": {"vacuum_step_hafnia_less_silica_eV": -0.082, "slab_gap_eV": 3.385, "highest_filled_state_shares": {"Si": 0.0, "O": 0.74, "Hf": 0.05, "Pb": 0.21, "Sc": 0.0}, "lowest_empty_state_shares": {"Si": 0.04, "O": 0.46, "Hf": 0.07, "Pb": 0.41, "Sc": 0.02}, "threshold_shift_V": -0.879, "largest_force_left_eV_per_angstrom": 0.104, "dopants": {"Pb": {"effective_coordination_number": 3.73, "oxygen_bond_angstrom": 2.358, "share_of_its_oxygens_on_Si": 0.32, "share_of_its_oxygens_on_Hf": 0.74}, "Sc": {"effective_coordination_number": 4.59, "oxygen_bond_angstrom": 2.023, "share_of_its_oxygens_on_Si": 0.44, "share_of_its_oxygens_on_Hf": 0.56}}, "Si_O_Si_bridges": 44, "oxygens_on_one_Si": 8, "O_O_bonds": 0}, "structure_from_the_learned_potentials": {"cell_angstrom": [10.5, 10.5, 29.0], "elements": "Si O Si O O Si Si O Si O O O O Si O Si O O O O Si O Si O O Si Si Si O O O O Si O O Si O O O Si O O O Si O Si O O O O O O O Si Si O O O O O O O Si Si Si O Si O O Si O O Hf Hf Hf Hf Hf O O O Hf Hf O Hf Hf O O O O O O Hf O O O O O O Hf Hf O Hf O O O O O O Hf O O O Hf O Hf O Hf Hf O O O O O Hf O Hf O O O O O Hf Hf O Hf Hf O O O O O O O O O O O Pb O Pb Sc O O Pb Pb O Pb Pb Sc O O", "tags": "11110010100100000000010111100001010100101010001010110011000111111111001122212222211122112112121211111212111212122212112122121212122112212111212211111111111111111", "positions_angstrom": [[7.936, 5.157, 8.616], [4.924, 3.269, 11.572], [4.45, 8.289, 13.481], [6.001, 8.113, 13.075], [0.617, 8.298, 5.59], [5.634, 7.336, 8.271], [6.047, 3.881, 12.558], [6.863, 6.361, 8.721], [9.632, 8.515, 11.377], [8.092, 10.269, 7.667], [0.619, 5.64, 5.726], [5.0, 7.899, 9.726], [3.835, 1.949, 5.1], [0.667, 4.243, 6.556], [4.625, 6.351, 7.445], [8.202, 0.136, 6.072], [4.425, 3.103, 7.342], [7.179, 9.641, 5.26], [0.771, 4.534, 8.155], [8.822, 2.155, 8.301], [4.677, 1.736, 8.18], [2.575, 3.976, 10.702], [8.435, 2.931, 6.934], [2.509, 9.091, 9.648], [7.448, 3.098, 12.23], [1.981, 5.415, 11.055], [3.528, 2.652, 11.033], [1.352, 7.004, 6.186], [7.817, 1.752, 5.949], [5.42, 7.312, 5.099], [9.778, 3.491, 6.234], [10.486, 8.532, 9.964], [3.579, 0.453, 5.743], [9.725, 2.382, 11.299], [2.006, 3.444, 6.124], [3.487, 8.127, 10.514], [9.753, 10.49, 5.592], [1.272, 7.04, 7.82], [4.321, 9.612, 14.467], [5.799, 8.831, 5.665], [3.062, 6.581, 10.728], [2.869, 7.014, 5.638], [1.436, 9.718, 18.222], [7.788, 0.97, 8.715], [6.238, 1.427, 8.504], [0.658, 9.84, 6.088], [8.162, 4.285, 9.956], [2.009, 0.063, 5.533], [9.264, 6.052, 8.302], [0.725, 9.852, 7.697], [8.246, 0.537, 10.185], [8.172, 7.988, 11.052], [3.978, 0.544, 7.321], [3.627, 3.347, 5.946], [10.344, 5.921, 12.906], [3.746, 8.736, 11.989], [5.976, 8.555, 7.258], [4.214, 4.76, 5.347], [7.401, 4.099, 7.457], [1.402, 5.464, 12.59], [10.283, 7.506, 12.483], [3.884, 1.897, 9.608], [8.688, 3.656, 11.377], [0.339, 5.991, 8.669], [9.713, 0.814, 10.872], [2.836, 1.768, 12.17], [0.984, 9.624, 9.278], [9.387, 4.907, 12.101], [4.566, 9.791, 5.182], [4.319, 6.324, 5.842], [0.545, 0.549, 9.955], [0.668, 5.897, 10.227], [6.948, 4.458, 22.37], [9.535, 2.705, 23.468], [4.284, 9.708, 23.461], [2.836, 4.671, 17.862], [9.537, 9.705, 23.466], [8.388, 0.959, 23.894], [5.538, 6.206, 21.885], [2.817, 6.207, 22.08], [1.701, 4.458, 22.372], [5.291, 6.203, 19.666], [4.282, 1.361, 16.534], [0.405, 2.582, 19.746], [9.534, 6.204, 23.467], [5.579, 4.461, 23.844], [9.549, 1.047, 19.725], [1.198, 4.502, 20.199], [0.328, 7.96, 23.834], [9.216, 9.42, 18.154], [6.396, 2.794, 18.138], [1.701, 7.958, 22.364], [4.196, 0.979, 19.292], [8.387, 4.458, 23.896], [7.545, 4.198, 16.323], [0.328, 4.454, 23.842], [9.526, 8.002, 20.097], [1.512, 0.933, 20.244], [2.758, 8.088, 18.597], [2.629, 0.843, 17.668], [4.155, 4.303, 19.533], [6.95, 7.953, 22.366], [3.876, 6.429, 18.151], [2.814, 2.71, 22.084], [6.603, 0.925, 20.261], [6.453, 9.565, 17.883], [6.696, 4.43, 20.194], [0.29, 2.7, 21.886], [5.319, 2.625, 19.795], [8.069, 6.204, 22.074], [6.729, 7.978, 20.157], [5.535, 2.716, 21.885], [6.951, 0.958, 22.366], [2.814, 9.709, 22.073], [0.039, 9.794, 19.734], [5.577, 0.96, 23.833], [5.299, 10.236, 16.188], [5.448, 9.804, 19.673], [8.388, 7.951, 23.894], [9.558, 3.329, 18.337], [8.063, 2.71, 22.079], [3.138, 7.962, 23.891], [4.204, 4.148, 16.558], [4.285, 2.71, 23.47], [1.54, 8.002, 20.265], [1.698, 0.958, 22.366], [1.657, 1.18, 15.905], [3.138, 0.956, 23.892], [8.816, 7.116, 16.7], [0.286, 9.709, 21.88], [5.578, 7.958, 23.837], [8.139, 7.756, 18.587], [7.775, 4.394, 18.319], [3.137, 4.461, 23.901], [4.286, 6.208, 23.47], [0.246, 6.33, 19.847], [5.537, 9.704, 21.878], [6.623, 6.196, 18.184], [9.022, 5.85, 19.038], [4.236, 8.139, 19.943], [0.293, 6.203, 21.887], [1.558, 4.825, 16.212], [0.328, 0.953, 23.84], [8.06, 9.705, 22.084], [3.754, 7.027, 14.157], [6.281, 5.426, 12.133], [1.364, 6.524, 18.164], [3.37, 4.795, 14.441], [9.916, 5.774, 14.445], [0.445, 7.133, 16.011], [5.846, 2.899, 16.048], [9.768, 10.075, 11.964], [3.817, 9.478, 17.508], [8.243, 0.871, 17.735], [0.165, 3.094, 16.106], [1.861, 2.724, 18.204], [7.568, 6.099, 15.169], [2.181, 0.338, 13.753], [6.473, 7.212, 11.445], [6.668, 1.035, 15.689], [5.651, 3.7, 14.116]]}, "structure_after_r2SCAN": {"cell_angstrom": [10.5, 10.5, 29.0], "elements": "Si O Si O O Si Si O Si O O O O Si O Si O O O O Si O Si O O Si Si Si O O O O Si O O Si O O O Si O O O Si O Si O O O O O O O Si Si O O O O O O O Si Si Si O Si O O Si O O Hf Hf Hf Hf Hf O O O Hf Hf O Hf Hf O O O O O O Hf O O O O O O Hf Hf O Hf O O O O O O Hf O O O Hf O Hf O Hf Hf O O O O O Hf O Hf O O O O O Hf Hf O Hf Hf O O O O O O O O O O O Pb O Pb Sc O O Pb Pb O Pb Pb Sc O O", "tags": "11110010100100000000010111100001010100101010001010110011000111111111001122212222211122112112121211111212111212122212112122121212122112212111212211111111111111111", "positions_angstrom": [[7.961, 5.189, 8.587], [4.988, 3.307, 11.471], [4.546, 8.701, 13.452], [6.06, 8.264, 13.114], [0.617, 8.298, 5.59], [5.634, 7.336, 8.271], [6.096, 4.075, 12.349], [6.863, 6.361, 8.721], [9.669, 8.599, 11.352], [8.092, 10.269, 7.667], [0.619, 5.64, 5.726], [5.009, 7.976, 9.672], [3.835, 1.949, 5.1], [0.667, 4.243, 6.556], [4.625, 6.351, 7.445], [8.202, 0.136, 6.072], [4.425, 3.103, 7.342], [7.179, 9.641, 5.26], [0.771, 4.534, 8.155], [8.822, 2.155, 8.301], [4.677, 1.736, 8.18], [2.713, 4.15, 10.537], [8.435, 2.931, 6.934], [2.54, 9.217, 9.608], [7.478, 3.241, 12.115], [2.043, 5.523, 10.982], [3.554, 2.774, 10.963], [1.352, 7.004, 6.186], [7.817, 1.752, 5.949], [5.42, 7.312, 5.099], [9.778, 3.491, 6.234], [10.52, 8.598, 9.946], [3.579, 0.453, 5.743], [9.777, 2.442, 11.302], [2.006, 3.444, 6.124], [3.529, 8.286, 10.485], [9.753, 10.49, 5.592], [1.272, 7.04, 7.82], [4.584, 10.13, 14.272], [5.799, 8.831, 5.665], [3.047, 6.776, 10.756], [2.869, 7.014, 5.638], [1.896, 10.356, 17.842], [7.788, 0.97, 8.715], [6.238, 1.427, 8.504], [0.658, 9.84, 6.088], [8.328, 4.343, 9.898], [2.009, 0.063, 5.533], [9.27, 6.098, 8.222], [0.725, 9.852, 7.697], [8.264, 0.585, 10.192], [8.197, 8.106, 11.032], [3.978, 0.544, 7.321], [3.627, 3.347, 5.946], [10.458, 6.003, 12.856], [3.933, 8.978, 11.877], [5.976, 8.555, 7.258], [4.214, 4.76, 5.347], [7.401, 4.099, 7.457], [1.485, 5.505, 12.515], [10.35, 7.574, 12.41], [3.876, 1.915, 9.588], [8.78, 3.744, 11.347], [0.33, 5.998, 8.646], [9.738, 0.881, 10.868], [2.771, 2.002, 12.109], [1.0, 9.7, 9.273], [9.452, 4.978, 12.128], [4.566, 9.791, 5.182], [4.319, 6.324, 5.842], [0.548, 0.628, 9.918], [0.685, 5.948, 10.194], [7.378, 5.166, 21.984], [9.965, 3.412, 23.083], [4.715, 10.415, 23.075], [3.162, 5.361, 17.653], [9.968, 10.412, 23.08], [8.818, 1.666, 23.508], [5.969, 6.913, 21.5], [3.247, 6.915, 21.695], [2.131, 5.166, 21.986], [5.711, 6.894, 19.319], [4.678, 1.963, 16.282], [0.795, 3.277, 19.38], [9.964, 6.911, 23.082], [6.009, 5.168, 23.459], [9.974, 1.727, 19.345], [1.64, 5.226, 19.767], [0.759, 8.668, 23.449], [9.699, 10.1, 17.725], [6.829, 3.444, 17.824], [2.132, 8.666, 21.979], [4.588, 1.716, 19.025], [8.817, 5.166, 23.51], [7.867, 4.811, 16.002], [0.758, 5.161, 23.456], [9.909, 8.712, 19.718], [1.948, 1.623, 19.806], [3.196, 8.75, 18.293], [3.047, 1.526, 17.491], [4.566, 4.99, 19.231], [7.38, 8.66, 21.98], [4.272, 7.093, 17.838], [3.244, 3.418, 21.699], [7.016, 1.589, 19.873], [6.95, 10.212, 17.532], [7.131, 5.144, 19.826], [0.72, 3.408, 21.5], [5.736, 3.31, 19.458], [8.499, 6.911, 21.689], [7.139, 8.68, 19.771], [5.966, 3.424, 21.499], [7.382, 1.665, 21.981], [3.244, 10.416, 21.687], [0.46, 10.471, 19.334], [6.008, 1.667, 23.448], [5.7, 10.852, 15.891], [5.837, 10.465, 19.297], [8.818, 8.658, 23.508], [9.958, 4.044, 17.988], [8.494, 3.417, 21.694], [3.568, 8.669, 23.506], [4.51, 4.754, 16.341], [4.715, 3.417, 23.085], [1.934, 8.696, 19.895], [2.129, 1.665, 21.981], [2.081, 1.79, 15.676], [3.568, 1.664, 23.506], [9.112, 7.842, 16.278], [0.717, 10.416, 21.495], [6.009, 8.666, 23.452], [8.531, 8.494, 18.178], [8.163, 5.094, 17.97], [3.568, 5.169, 23.516], [4.717, 6.916, 23.085], [0.62, 7.048, 19.466], [5.967, 10.411, 21.492], [7.009, 6.889, 17.801], [9.435, 6.573, 18.594], [4.64, 8.777, 19.674], [0.724, 6.911, 21.502], [1.9, 5.459, 15.957], [0.758, 1.66, 23.454], [8.491, 10.413, 21.698], [3.666, 7.626, 14.223], [6.26, 5.577, 11.763], [1.75, 7.248, 17.786], [3.606, 5.319, 14.295], [10.157, 5.964, 14.421], [0.784, 7.709, 15.644], [6.149, 3.484, 15.813], [9.81, 10.144, 11.952], [4.391, 10.186, 17.439], [8.647, 1.548, 17.358], [0.486, 3.754, 15.788], [2.245, 3.405, 17.877], [7.869, 6.684, 14.871], [2.269, 0.654, 13.796], [6.449, 7.44, 11.41], [7.028, 1.641, 15.358], [5.788, 4.108, 13.916]]}, "run_times": ["melt and quench of 2 cells with the learned potential PET-MAD, 64 runs (161 atoms): 2,574 to 8,389 s each on 4 vCPUs (AMD EPYC, Intel Xeon).", "r²SCAN relaxation, 128 runs (161 atoms): 114 to 1,259 s each on 16 vCPUs (AMD EPYC, Intel Xeon).", "HSE06 single point, 4 runs (161 atoms): 429 to 962 s each on 16 vCPUs (AMD EPYC, Intel Xeon)."]}